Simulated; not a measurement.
{"formula": "FeCo7", "space_group": "P4/mmm", "property": "relaxed structure and formation energy", "method": {"name": "r²SCAN", "program": "dft", "known_error": "On magnetic metals in our tests, it missed measured formation enthalpies by 0.08 eV per atom and volumes by 2% on average. Its competing phases and elements may have used any of our builds. Put on one zero, their energies agreed within 0.13 meV per atom in nine of ten, but about one magnetic run in fifty ended in another state."}, "notes": ["A learned potential took the relaxation's first steps, and DFT finished it. No distortion of lower symmetry was looked for, except any that an order of spins or orbitals brings, so the crystal may be unstable against one.", "The hull is built from a list of measured and predicted phases of these elements, in the same method. Most of those were relaxed by a learned potential and then loosely by DFT, which in a few left the potential's cell as it was.", "In our tests the cohesive energies of 22 transition metals missed by 0.4 eV per atom on average, and a compound carries its elements' errors in proportion.", "The states at the Fermi level are averaged over about 0.1 eV.", "A label such as Co1 counts that element's sites, in the structure's order.", "The formation energy is relative to ferromagnetic bcc Fe and ferromagnetic fcc Co (lower in r²SCAN than its usual form).", "r²SCAN puts the magnetic metals Cr, Fe and Co too low in energy beside many of their compounds, so one that has been made can seem unstable, most of all where that element is among its competing phases. In our tests, the formation energies of CoSb, Co₂P, Zr₂Co, HfCo₂, FeGe, FeSi and Cr₃Si lay about 0.1 to 0.2 eV per atom above measured ones, but those of Pt's alloys with Cr or Fe (CrPt₃, FePt, FePt₃ and Fe₃Pt) lay about as far below.", "r²SCAN can give a metal moments that are too large, or that the real one lacks, and can choose the wrong order."], "values": {"formation_energy_eV_per_atom": -0.007, "energy_above_hull_meV_per_atom": 48, "cohesive_energy_eV_per_atom": 4.73, "band_gap_eV": 0.0, "states_at_fermi_level_per_eV_per_atom": 0.69, "unenhanced_sommerfeld_coefficient_mJ_per_K2_per_mol_of_atoms": 1.62, "density_g_per_cm3": 8.88, "volume_Å3_per_atom": 10.95, "magnetic_order": "ferromagnetic", "kind_of_order_is_decided_in_this_method": true, "net_moment_μB_per_formula_unit": 15.54, "dimensions_of_bonding": 3, "is_polar": false, "nearest_neighbours_Å": {"Co–Co": 2.47, "Fe–Co": 2.49}, "neighbours": {"Fe": "12 Co (4 at 2.49 and 8 at 2.52 Å) [cuboctahedron]", "Co1": "12 Co (8 at 2.47 and 4 at 2.49 Å) [cuboctahedron]", "Co2": "4 Fe at 2.49 Å and 8 Co at 2.52 Å [cuboctahedron]", "Co3": "12 Co (8 at 2.47 and 4 at 2.49 Å) [cuboctahedron]", "Co4": "10 Co (4 at 2.47, 4 at 2.49 and 2 at 2.52 Å) and 2 Fe at 2.52 Å [cuboctahedron]"}, "shortest_distances_of_other_pairs_Å": {"Fe–Fe": 3.52}, "lowest_mixture_of_other_formulas": [{"formula": "Co", "share_of_atoms": 0.708}, {"formula": "Fe3Co4", "space_group": "I4/mmm", "share_of_atoms": 0.292, "formation_energy_eV_per_atom": -0.189, "structure_is_from": "Alexandria"}], "energy_above_that_mixture_meV_per_atom": 48}, "structure": {"cell": {"a": 3.517, "c": 7.081}, "sites": [["Fe", "1a", 0, 0, 0], ["Co", "1b", 0, 0, 0.5], ["Co", "1c", 0.5, 0.5, 0], ["Co", "1d", 0.5, 0.5, 0.5], ["Co", "4i", 0, 0.5, 0.2549]], "relaxed_in": "r²SCAN", "before_relaxation": {"source": "a calculated one from the Alexandria database", "space_group": "P4/mmm", "cell": {"a": 3.522, "c": 7.113}, "sites": [["Fe", "1a", 0, 0, 0], ["Co", "1b", 0, 0, 0.5], ["Co", "1c", 0.5, 0.5, 0], ["Co", "1d", 0.5, 0.5, 0.5], ["Co", "4i", 0, 0.5, 0.2541]]}}, "notes_on_the_results": {"notes": ["Another structure of this formula, one from Alexandria in space group Fm-3m, lies 5 meV per atom below the crystal, which counts as a tie, and has nearly the same volume."]}, "run_times": {"relaxation_and_ground_state": ["The learned potential PET-OMat, first guess at the structure, which DFT may not use (8 atoms): 9 s on 4 vCPUs (Intel Xeon).", "r²SCAN single point, 22 runs (8 atoms): from 7 s (100 k-points, spin-polarised) to 42 s (980 k-points, spin-polarised) on 4 vCPUs, summing to 6.7 min.", "r²SCAN single point, 11 runs (16 atoms, spin-polarised, light settings): from 12 s to 38 s (both of those: 256 k-points) on 16 vCPUs, summing to 3.2 min.", "r²SCAN relaxation, 4 runs (8 atoms, 432 k-points, spin-polarised): from 9 s (2 steps) to 17 s (7 steps) on 16 vCPUs (AMD EPYC), summing to 50 s.", "r²SCAN single point with band energies (8 atoms, 980 k-points, bands at 242 k-points, spin-polarised): 12 s on 16 vCPUs (AMD EPYC).", "Together these used 95 vCPU-minutes."]}}